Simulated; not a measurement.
{"what": "The passage of one Pd atom through monolayer 1H-WSe₂ with two neighbouring Se vacancies in the upper face.", "series": ["Metals through monolayer 1H-WSe₂ with two neighbouring Se vacancies in the upper face (the metal changes)", "Pd through openings in monolayer 1H-WSe₂ (the opening changes)"], "method": "Plane-wave PAW DFT in our DFT code, with a smooth cutoff about 450 eV, Gaussian smearing of 0.01 eV, a dipole correction and a search for lower electronic states at each minimum and top. Structures, and every value that names no other method, are from r²SCAN+rVV10 on Γ alone, at its own lattice constant. The values of HSE06+rVV10, rev-vdW-DF2, RPBE are single points at those structures, and not their own minima or saddles. HSE06's rVV10 has our DFT code's own fitted damping. RPBE has no dispersion. Each value under energies includes the change that r²SCAN+rVV10 gave on a Γ-centred 3×3 k-mesh. The periodic cell is neutral, with one guest, and the sheet free-standing, with no substrate, metal film or field. Energies are static, with no zero-point or thermal terms, and with collinear spin and no spin–orbit coupling.", "search": "The learned potential PET-MAD-S 1.6 proposed the structures: it dropped the atom on up to ten spots of each face (or of one, where they're alike) and put it at 16 random places in the sheet, all within 2.3 Å of the defect's middle, and relaxed 14 ways through, of which 2 had their minima relaxed in DFT. The minima and tops given here were then relaxed in r²SCAN+rVV10, with every atom free and the cell fixed, the tops by a climbing elastic band. The atom was also dropped into the widest channel in r²SCAN+rVV10 itself. The path is the lowest over all those hops, which may be joined through copies by symmetry. Hops that looked far lower than the highest weren't climbed. No path was tried on which the atom stays behind in place of one of the sheet's, so a lower route may exist.", "lab_check": "The barriers are unchecked, as we found no measured one for a metal's passage through a known opening. Against related measurements, mostly on supported sheets or bulk crystals, r²SCAN+rVV10 missed two of our marks. Taking a top under the free atom's energy plus 0.3 eV as passable, it gave 4 of 5 reported outcomes (3 of them inferred with DFT's help), but not the only one that was blocked, Au at bilayer silica. For K on graphene it gave a binding 46% (0.46 eV) stronger, and a height just over 7% lower, than those on graphite, against marks of 25% and 7%. It met our marks on 6 bond lengths in graphene's holes (1.2% off on average; 4 are EXAFS fits of N-doped carbon powders) and on adatoms' sites and magnetism (5 of 6 right, but not Co's site).", "known_errors": "The search can miss a lower path or minimum. A second one, with other random starts and twice the effort, moved 5 of 58 random cases' barriers by over 0.1 eV: one down by 0.4 eV (53%), and four up by 8 to 14%. Another learned potential led DFT to a barrier over 0.1 eV lower in 2 of 27 (by 4 to 5%), and to such a deeper minimum in 1 of 28 (by 7% of its binding). Cells about twice as large moved 10 barriers by 0.05 eV on average (1.5% of their mean, but 45% of the smallest), and their binding energies by up to 7%, though the cases that depend most on the k-mesh weren't among them. In 4 cases VASP, on the same structures, differed by up to 0.02 eV in the barrier (at most 8%) and up to 0.13 eV in the binding energy (29% of that one).", "definitions": "A minimum counts if the guest has pulled none of the sheet's atoms from its place and lies within 3.1 Å of the defect's axis, or else only where no other was found. A landing is the lowest such one that an atom dropped from that side relaxed into, which can lie within the sheet, or at which the proposed paths stopped at over 2.2 Å from the middle on that side, if the way from there has the same top. A barrier is the path's top over that landing, so it leaves out the energy to get away again afterwards. The binding energy is the free atom's and the empty sheet's, less that of the deepest minimum that counts, which needn't lie on the path. A height is over the sheet's middle plane, as that lies about the atom. The solid metal is fcc Pd.", "empty_sheet": {"cell": "W27Se52", "unstrained_lattice_constant_A": 3.299, "faces_are_alike": false, "widest_straight_channel_radius_to_the_nuclei_A": 1.67, "cell_moment_muB": {"r²SCAN+rVV10": 0.0, "HSE06+rVV10": 0.0, "rev-vdW-DF2": 0.0, "RPBE": 0.0}, "highest_filled_and_lowest_empty_level_from_the_upper_vacuum_eV": {"r²SCAN+rVV10": [-5.39, -4.25], "HSE06+rVV10": [-5.62, -4.1]}, "about": "This is the lowest form that was found from starts near the plain cut. One whose atoms have hopped to other sites could be lower.", "largest_move_as_the_opening_relaxed_A": 0.35}, "free_atom_moment_muB": {"r²SCAN+rVV10": 0.0, "HSE06+rVV10": 0.0, "rev-vdW-DF2": 0.0, "RPBE": 0.0}, "energies": {"barrier_from_above_eV": {"r²SCAN+rVV10": 4.48, "HSE06+rVV10": 4.7, "rev-vdW-DF2": 4.35, "RPBE": 4.4}, "barrier_from_below_eV": {"r²SCAN+rVV10": 2.17, "HSE06+rVV10": 2.37, "rev-vdW-DF2": 2.11, "RPBE": 2.37}, "binding_energy_eV": {"r²SCAN+rVV10": 4.7, "HSE06+rVV10": 4.3, "rev-vdW-DF2": 4.32, "RPBE": 3.34}, "top_over_the_free_atom_eV": {"r²SCAN+rVV10": -0.22, "HSE06+rVV10": 0.4, "rev-vdW-DF2": 0.03, "RPBE": 1.06}, "deepest_minimum_over_the_solid_metal_eV": {"r²SCAN+rVV10": -0.26}, "top_over_the_solid_metal_eV": {"r²SCAN+rVV10": 4.22}, "deepest_minimum_over_an_adatom_on_the_perfect_sheet_eV": {"r²SCAN+rVV10": -2.44, "HSE06+rVV10": -2.41, "rev-vdW-DF2": -2.36, "RPBE": -2.18}, "top_over_an_adatom_on_the_perfect_sheet_eV": {"r²SCAN+rVV10": 2.04, "HSE06+rVV10": 2.28, "rev-vdW-DF2": 1.99, "RPBE": 2.22}}, "agreement": {"barrier_from_above": "The 4 functionals span 0.35 eV (8% of r²SCAN+rVV10's value), and agree on the sign.", "binding_energy": "The 4 functionals span 1.36 eV (29% of r²SCAN+rVV10's value), and agree on the sign.", "top_over_the_free_atom": "The 4 functionals span 1.28 eV (582% of r²SCAN+rVV10's value), and differ in sign."}, "rates": {"about": "log₁₀ of the passages a second of an atom at the upper landing, by Arrhenius's law with an assumed, and not calculated, attempt frequency of 10¹³ per second. It leaves out getting away on the far side, and the atom's leaving by easier ways.", "at_100_C": {"r²SCAN+rVV10": -47.5, "HSE06+rVV10": -50.5, "rev-vdW-DF2": -45.8, "RPBE": -46.4, "spread_in_decades": 4.7}, "at_400_C": {"r²SCAN+rVV10": -20.5, "HSE06+rVV10": -22.2, "rev-vdW-DF2": -19.6, "RPBE": -19.9, "spread_in_decades": 2.6}}, "landing_from_above": {"height_A": 1.84, "nearest_neighbours_A": {"W": [2.62, 2.63, 2.68]}, "guest_hirshfeld_moment_muB": 0.0, "guest_bader_charge_e": -0.3, "largest_move_of_a_sheet_atom_A": 0.14, "cell_moment_muB": {"r²SCAN+rVV10": 0.0, "HSE06+rVV10": 0.0, "rev-vdW-DF2": 0.0, "RPBE": 0.0}, "highest_filled_and_lowest_empty_level_from_the_upper_vacuum_eV": {"r²SCAN+rVV10": [-5.27, -4.06], "HSE06+rVV10": [-5.51, -3.92]}}, "landing_from_below": {"height_A": -2.96, "nearest_neighbours_A": {"Se": [2.42, 2.42, 2.45], "W": [2.9]}, "guest_hirshfeld_moment_muB": 0.0, "guest_bader_charge_e": 0.07, "largest_move_of_a_sheet_atom_A": 0.17, "cell_moment_muB": {"r²SCAN+rVV10": 0.0, "HSE06+rVV10": 0.0, "rev-vdW-DF2": 0.0, "RPBE": 0.0}, "highest_filled_and_lowest_empty_level_from_the_upper_vacuum_eV": {"r²SCAN+rVV10": [-5.36, -4.22], "HSE06+rVV10": [-5.59, -4.09]}}, "top_of_the_path": {"height_A": -1.61, "nearest_neighbours_A": {"Se": [2.33, 2.36, 2.68], "W": [2.52, 2.78, 2.92]}, "guest_hirshfeld_moment_muB": 0.07, "guest_bader_charge_e": -0.17, "sheet_bonds_opened": ["Se–W from 2.49 to 4.35 Å"], "largest_move_of_a_sheet_atom_A": 0.99, "cell_moment_muB": {"r²SCAN+rVV10": 0.0, "HSE06+rVV10": 0.0, "rev-vdW-DF2": 0.0, "RPBE": 0.0}, "highest_filled_and_lowest_empty_level_from_the_upper_vacuum_eV": {"r²SCAN+rVV10": [-5.05, -4.68], "HSE06+rVV10": [-5.27, -4.55]}, "energy_of_bending_the_sheet_alone_eV": 4.37}, "path": {"about": "From above to below, in r²SCAN+rVV10, without the finer mesh. Energies count from the landing from above, and the images' include the smearing's entropy.", "steps": [{"minimum_eV": 0.0, "height_A": 1.84, "nearest_neighbours_A": {"W": [2.62, 2.63, 2.68]}}, {"hop": "climbed", "top_eV": 4.43, "images_height_A": [1.84, 1.16, 0.76, 0.12, -0.87, -1.61, -2.39, -3.45, -2.96], "images_eV": [0.0, 2.58, 2.37, 3.97, 3.65, 4.43, 3.81, 2.71, 2.32], "images_cell_moment_muB": [0, 0, 0, 0, 0, 0, 0, 0, 0], "its_dips_relaxed": [{"minimum_eV": 2.27, "height_A": 0.93, "nearest_neighbours_A": {"Se": [2.46, 2.68], "W": [2.52, 2.62, 2.93]}}, {"minimum_eV": 3.63, "height_A": -0.79, "nearest_neighbours_A": {"W": [2.36, 2.66, 2.87, 3.13], "Se": [2.42, 2.55, 2.56]}}]}, {"minimum_eV": 2.32, "height_A": -2.96, "nearest_neighbours_A": {"Se": [2.42, 2.42, 2.45], "W": [2.9]}}], "crosses_this_far_from_the_axis_A": 1.0, "higher_paths_tops_eV": [4.46]}, "structures": {"about": "Cartesian positions in Å, from r²SCAN+rVV10, of the guest and of 24 of the sheet's atoms about its way.", "cell": [[14.846, 8.572, 0.0], [-14.846, 8.572, 0.0], [0.0, 0.0, 17.0]], "empty": ["W 2.30 -0.55 -0.15", "Se 3.95 -1.41 1.60", "Se 4.11 -1.41 -1.70", "Se -3.97 1.44 1.63", "Se -4.11 1.45 -1.69", "W -0.72 -0.41 -0.25", "Se 0.80 -1.45 -1.93", "W -2.35 2.32 -0.11", "Se -0.86 1.42 -1.93", "W 0.68 2.27 -0.15", "Se 2.18 1.26 1.59", "Se 2.45 1.41 -1.73", "Se 0.75 4.13 1.60", "Se 0.83 4.26 -1.70", "W 4.04 2.34 0.04", "W -2.40 -3.26 -0.02", "Se -0.74 -4.16 1.63", "Se -0.80 -4.28 -1.69", "W 0.84 -3.19 -0.11", "Se 2.41 -4.18 1.62", "Se 2.46 -4.30 -1.70", "W -4.03 -0.44 -0.02", "Se -2.20 -1.27 1.57", "Se -2.45 -1.41 -1.76"], "landing_from_above": ["Pd 0.68 -1.29 1.71", "W 2.40 -0.49 -0.11", "Se 4.01 -1.41 1.63", "Se 4.13 -1.42 -1.71", "Se -3.98 1.44 1.61", "Se -4.12 1.45 -1.70", "W -0.81 -0.33 -0.21", "Se 0.80 -1.44 -1.79", "W -2.35 2.32 -0.13", "Se -0.84 1.45 -1.95", "W 0.67 2.28 -0.13", "Se 2.23 1.32 1.60", "Se 2.45 1.44 -1.73", "Se 0.75 4.15 1.61", "Se 0.84 4.27 -1.70", "W 4.06 2.36 0.03", "W -2.41 -3.28 -0.01", "Se -0.77 -4.20 1.65", "Se -0.82 -4.30 -1.69", "W 0.82 -3.29 -0.07", "Se 2.44 -4.21 1.65", "Se 2.47 -4.30 -1.69", "W -4.05 -0.45 -0.03", "Se -2.26 -1.28 1.60", "Se -2.46 -1.42 -1.75"], "landing_from_below": ["Pd 2.56 -0.44 -3.16", "W 2.30 -0.54 -0.27", "Se 3.92 -1.40 1.52", "Se 4.24 -1.49 -1.77", "Se -3.96 1.44 1.64", "Se -4.12 1.45 -1.68", "W -0.72 -0.41 -0.28", "Se 0.68 -1.50 -2.00", "W -2.35 2.32 -0.11", "Se -0.88 1.43 -1.96", "W 0.65 2.29 -0.18", "Se 2.17 1.22 1.50", "Se 2.44 1.56 -1.81", "Se 0.75 4.12 1.60", "Se 0.82 4.30 -1.71", "W 4.05 2.34 0.02", "W -2.40 -3.27 -0.02", "Se -0.73 -4.15 1.62", "Se -0.81 -4.30 -1.68", "W 0.84 -3.20 -0.13", "Se 2.42 -4.17 1.61", "Se 2.46 -4.32 -1.71", "W -4.03 -0.44 -0.01", "Se -2.18 -1.26 1.57", "Se -2.48 -1.41 -1.76"], "top_of_the_path": ["Pd 0.26 -0.09 -1.87", "W 2.53 -0.84 -0.46", "Se 3.97 -1.49 1.49", "Se 4.40 -1.53 -1.88", "Se -4.07 1.48 1.69", "Se -4.27 1.44 -1.68", "W -1.22 0.27 0.14", "Se 1.41 -2.02 -2.46", "W -2.55 2.43 -0.14", "Se -1.09 1.83 -2.10", "W 0.61 2.37 -0.33", "Se 2.02 1.01 1.29", "Se 2.48 1.40 -1.87", "Se 0.73 4.07 1.54", "Se 0.82 4.41 -1.79", "W 4.00 2.29 -0.04", "W -2.43 -3.21 0.04", "Se -0.59 -4.04 1.54", "Se -0.81 -4.24 -1.67", "W 1.10 -3.33 -0.27", "Se 2.53 -4.22 1.58", "Se 2.64 -4.54 -1.78", "W -4.13 -0.43 0.06", "Se -2.30 -1.24 1.77", "Se -2.40 -1.29 -1.56"]}, "run_times": ["relaxation with r²SCAN+rVV10 in our DFT code (3 atoms): 8 s on 8 vCPUs (AMD EPYC).", "starting structures, relaxed by the learned potential PET-MAD-S 1.6 (79 atoms): 58 s on 4 vCPUs (AMD EPYC).", "r²SCAN+rVV10 relaxations in our DFT code, with searches for lower electronic states, 30 runs (79 to 80 atoms): 121 to 363 s each on 16 vCPUs (AMD EPYC).", "a search for resting places and paths, by the learned potential PET-MAD-S 1.6 (80 atoms): 898 s on 8 vCPUs (Intel Xeon).", "r²SCAN+rVV10 climbing elastic band in our DFT code, with a search for lower electronic states at its top, 3 runs (80 atoms): 450 to 1,274 s each on 16 vCPUs (AMD EPYC).", "single points in our DFT code, with searches for lower electronic states, by r²SCAN+rVV10, rev-vdW-DF2, RPBE, 5 runs (1 to 80 atoms): 143 to 990 s each on 16 vCPUs (AMD EPYC).", "HSE06+rVV10 single point in our DFT code, started from r²SCAN+rVV10's, with searches for lower electronic states, 5 runs (1 to 80 atoms): 25 to 58 s each on one H200.", "single points in our DFT code, with searches for lower electronic states, by r²SCAN+rVV10 (79 atoms): 204 s on 16 vCPUs (AMD EPYC).", "r²SCAN+rVV10 relaxation of the solid metal in our DFT code (1 atoms): 8 s on 8 vCPUs (AMD EPYC)."]}